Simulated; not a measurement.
{"formula": "C8H2I3NO4Pb", "space_group": "P3_1", "property": "spin–orbit splittings at the band edges", "method": {"name": "r²SCAN with spin–orbit coupling", "program": "dft", "known_error": "In our tests on 11 semiconductors with no atom heavier than tellurium, r²SCAN's split-off energies were typically 5% under the measured ones (in Carrier and Wei, arXiv:cond-mat/0403409), while its gaps are usually too narrow, and its spin splittings have had only one test against measurement (Sakano et al., arXiv:1205.3005)."}, "notes": ["The bands, and so the gap, were made self-consistent with spin–orbit coupling, with no atom moved.", "Coordinates of k are in the reciprocal axes of the conventional cell.", "The remaining notes are on the crystal's structure and ground state.", "The gap in r²SCAN+rVV10 is typically 20 to 30% too narrow, by our tests."], "structure": {"cell": {"a": 9.342, "c": 12.066}, "sites": [["Pb", "3a", 0.0433, 0.1456, -0.0039], ["C", "3a", 0.1941, 0.0583, 0.2384], ["C", "3a", 0.3744, 0.1765, 0.217], ["C", "3a", 0.3947, 0.2165, 0.866], ["C", "3a", 0.4286, 0.344, 0.2042], ["C", "3a", 0.4907, 0.1249, 0.2128], ["C", "3a", 0.5383, 0.1336, 0.5202], ["C", "3a", 0.5787, 0.3412, 0.8673], ["C", "3a", 0.5962, 0.3045, 0.5233], ["O", "3a", 0.088, 0.0238, 0.1633], ["O", "3a", 0.1535, 0.0006, 0.3349], ["O", "3a", 0.3239, 0.1737, 0.958], ["O", "3a", 0.3312, 0.1704, 0.7717], ["N", "3a", 0.3726, 0.0205, 0.5049], ["H", "3a", 0.0937, 0.4455, 0.8179], ["H", "3a", 0.3139, 0.0549, 0.4485], ["I", "3a", 0.1296, 0.5418, 0.5507], ["I", "3a", 0.1702, 0.7469, 0.882], ["I", "3a", 0.42, 0.3817, 0.5166]], "relaxed_in": "r²SCAN+rVV10", "starting_structure": "a measured one from the Crystallography Open Database"}, "values": {"r²SCAN_gap_without_the_coupling_eV": 2.51, "r²SCAN_gap_with_the_coupling_eV": 2.49, "valence_top_at": "A", "conduction_bottom_at": "near k = (0, 0, 0.33)", "valence_spin_splitting_meV": 0, "valence_spin_splitting_coefficient_α_eV_Å": "under 0.05", "conduction_spin_splitting_meV": 8, "conduction_spin_splitting_coefficient_α_eV_Å": "under 0.05"}, "ground_state": {"method": "r²SCAN+rVV10", "program": "dft", "energy_above_hull_meV_per_atom": 302, "magnetic_order": "none"}, "notes_on_the_results": {"notes": ["Without the coupling, the valence edge at A has three levels within 271 meV. With it, the second pair of levels there lies 268 meV lower than the first, and the third 271 meV lower. The closest fit to one threefold level has a split-off energy of 3.5 meV. That doesn't count as a value, since unrelated levels can fit so small an energy by chance.", "Without the coupling, the conduction edge at A has three levels within 77 meV. With it, the second pair of levels there lies 81 meV higher than the first, and the third 83 meV higher. The closest fit to one threefold level has a split-off energy of 3.7 meV. That doesn't count as a value, since the fit misses one of the levels by 3.4 meV.", "Spins at the valence edge: the band's two branches lie within 1 meV of each other. Near A they have no splitting that is linear in k, or one with a coefficient under 0.05 eV Å. The fit gives about 0.044, which is too small to be resolved here.", "Spins at the conduction edge: the band's two branches lie 7.8 meV apart. The edge lies 0.087 Å⁻¹ from A, where time reversal makes them meet, and 1.4 meV lower than the band there. Near A they have no splitting that is linear in k, or one with a coefficient under 0.05 eV Å. The fit gives about 0.047, which is too small to be resolved here."]}, "run_times": {"this_property": ["r²SCAN single point, 2 runs (57 atoms): 10 s (12 k-points) and 14 s (48 k-points) on 16 vCPUs (AMD EPYC).", "r²SCAN single point with band energies, 2 runs (57 atoms, 12 k-points): 10 s (bands at 3 k-points) and 23 s (bands at 17 k-points) on 16 vCPUs (AMD EPYC).", "r²SCAN+SOC single point with band energies (57 atoms, 12 k-points, with a search for the band edges over many further k-points): 4.1 min on 16 vCPUs (AMD EPYC).", "Together these used 80 vCPU-minutes."]}}